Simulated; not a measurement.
{"formula": "CuZn2AlS4", "space_group": "I-42m", "property": "point defect", "of": {"defect": "interstitial H"}, "method": {"name": "r²SCAN supercell at one k-point, searched from several starting structures in PBEsol, corrected for its size, and set against HSE06's band edges", "program": "VASP 6.6.1, with our DFT code for the band edges and the permittivity, and pydefect 0.10.1 for the correction", "known_error": "Hydrogen's levels were 0.07 eV from measured ones on average in eight semiconductors, though in wide gaps it came out deep where a shallow state is also seen; formation energies were 0.5 eV off for Schottky and Frenkel pairs, nearly all in halides, and a like calculation of neutral oxygen vacancies was 0.8 eV off."}, "notes": ["Charges from +1 to −1 were calculated, in a supercell of 48 atoms whose images lie 10.0 Å apart. There, at one mean-value k-point, away from Γ, VASP relaxed eleven defect structures with PBEsol, and then, with r²SCAN, the best at each charge that the defect held. A relaxation stops, often at its first step in the second functional, once it is predicted to gain under 4 meV more in the first or 8 meV in the second, and that gain is counted. One that runs out of steps may have up to 50 meV left. The size correction (after Kumagai and Oba) uses a static permittivity of 8.3.", "H₂ is taken as no richer than at 1000 K and 1 bar, and all else is at 0 K. Steam and hydrogen's other gaseous compounds are counted only as solids at 0 K, so in a crystal that hydrogen reduces easily the true formation energy is higher.", "Only its likeliest places were calculated, so a lower one may have been missed. Only the nearest neighbours are listed, so longer bonds may be left out. HSE06 often makes so wide a gap too narrow, by a few tenths of an eV or, in the widest, by over 2 eV, so levels may lie further from one edge or both than is given, and one just inside the true gap may be missed. The edges' error also passes into the formation energies of charged states, and of those with a shallow or localised carrier.", "The remaining notes are on the crystal's structure and ground state.", "r²SCAN puts Cu's and Ag's filled d levels too high, so such a compound's gap is typically 0.6 to 1.1 eV too narrow, and can close."], "values": {"host_band_gap_eV": 3.08, "stable_charges": [1, -1], "transition_levels": [{"charges": "+1/-1", "above_valence_band_eV": 1.67, "below_conduction_band_eV": 1.41}], "formation_energy_with_fermi_level_at_valence_band_top_eV": {"+1": 0.57, "0": 2.41, "-1": 3.91}, "formation_energy_with_fermi_level_in_mid_gap_eV": 2.11, "growth_for_these_energies": {"favours_the_defect": "most", "chemical_potentials_from_elements_at_0_K_eV": {"H": -0.71}, "in_equilibrium_with": ["H₂ gas at 1000 K and 1 bar"]}, "capture_of_a_carrier": {"charge_before": 0, "captures": "electron", "zero_phonon_line_eV": 1.58, "relaxation_energy_eV": 0.93, "mean_phonon_energy_meV": 74, "huang_rhys_factor": null, "classical_barrier_to_nonradiative_capture_eV": 0.11, "emission_peak_if_radiative_eV": null, "emission_width_at_300_K_eV": null}}, "structure": {"cell": {"a": 5.343, "c": 10.63}, "sites": [["Cu", "2a", 0, 0, 0], ["Zn", "4d", 0, 0.5, 0.25], ["Al", "2b", 0, 0, 0.5], ["S", "8i", 0.2463, 0.2463, 0.3786]], "relaxed_in": "r²SCAN", "starting_structure": "a calculated one, made by putting other elements into a structure from the Materials Project or the Crystallography Open Database and relaxing it with the learned potential PET-OMat"}, "ground_state": {"method": "r²SCAN", "program": "our DFT code", "energy_above_hull_meV_per_atom": 1, "magnetic_order": "none"}, "notes_on_the_results": {"notes": ["Aligned by the mean electrostatic potential, HSE06's valence-band top lies 0.75 eV below r²SCAN's, and its conduction-band bottom 0.12 eV above r²SCAN's, whose gap is 2.21 eV with the supercell's settings. Unless it is said below, a deep level stays put while those edges move, so its depth changes by that edge's shift.", "The level (+1/−1) takes more than one electron at once (negative U), and there the charge 0 lies 0.17 eV higher.", "At a charge of +1, it has 1 S at 1.39 Å. At a charge of −1, it has 1 Al at 1.66 Å.", "At a charge of 0 the defect can capture an electron from the conduction-band bottom, which frees 1.58 eV. The atoms then move, by 5.5 amu^½ Å in mass-weighted distance, and give 0.93 eV to phonons, so the emission peaks at 0.65 eV. Of that relaxation, 0.13 eV is the correction for the cell's size, mostly for the ions' polarisation beyond it. The motion and its forces are only those within the cell. By the forces that set off that motion, the phonons' mean energy is 74 meV, and so the Huang–Rhys factor is 13. That makes the band 0.62 eV wide at half its height in the cold, and 0.65 eV at 300 K. The two states' parabolas cross 0.11 eV up, which is the classical barrier to capture without light. Any error in HSE06's gap passes into these energies. This capture is at the level (0/−1), 1.50 eV above the valence-band top and 1.58 eV below the conduction-band bottom. That isn't among the levels above, since the state at a charge of 0 misses being stable by 0.17 eV where it comes nearest. In that state, with one unpaired electron and 64% of the atoms' spin on one Cu and one H, it has 1 Cu at 1.63 Å. Stiff modes rule the phonons' mean energy, and far softer ones the atoms' motion, so that Huang–Rhys factor can't be trusted. By these energies so much of what the capture frees goes to phonons that it would hardly give light, so its peak and width are only for information. In our tests in GaN, this method's emission peaks were 0.15 to 0.9 eV too low."]}, "run_times": {"this_property": ["Our DFT code, r²SCAN single point (8 atoms, 75 k-points): 4 s on 4 vCPUs (AMD EPYC).", "Our DFT code, HSE06 single point (8 atoms, 75 k-points): 24 s on 16 vCPUs (AMD EPYC).", "Our DFT code, r²SCAN single point with band energies (8 atoms, 147 k-points, bands at 4 k-points): 7 s on 4 vCPUs (AMD EPYC).", "Our DFT code, r²SCAN DFPT Γ-point phonons, permittivity and Born charges with their ground state (8 atoms, 5×5×5 k-mesh, further k-points of its own for the field's response): 45 s on 4 vCPUs (AMD EPYC 9R45).", "pydefect, finite-size charge corrections, 13 runs: 2 to 3 s each on 4 vCPUs (AMD EPYC), summing to 35 s.", "Its runs, timed or not, include those on the perfect crystal, and any on an element, but not those behind its hull of competing phases."]}}